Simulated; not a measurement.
{"material": "amorphous SiO₂/largely crystalline HfO₂ with an oxide layer of 50% Ca and 50% Pr", "family": "dipole layers between amorphous silica and largely crystalline hafnia", "design": {"dopant": "Pr", "codopant": "Ca", "share": 50}, "added_cations_1e14_per_cm2": {"Ca": 3.63, "Pr": 3.63}, "method": "Learned potentials made this structure. NEP89 quenched the two films, and PET-MAD relaxed them, and then, with every mass set to 25 u, melted the middle of the stack at 5000 K, held it at 3200 K for 4.5 ps, cooled it to 1400 K in 9 ps and then to 100 K, and relaxed it. r²SCAN in our DFT code at 500 eV (PAW, Γ point, dipole correction) then relaxed it for up to 12 steps, towards 0.12 eV/Å. Atoms tagged 0 stayed where the potentials put them, and those tagged 2 moved as one body. The undoped stacks' and crystalline oxides' values were calculated beforehand in our DFT code, with the same PAW files. A threshold shift is the vacuum step of a blank, which is the same stack with a layer of HfO₂, less this stack's. The learned potential is poor for open 4f shells, so it melted La in place of Pr, and only the DFT relaxation tells the two apart. There Pr is trivalent, with its 4f electrons held in the core, so their levels are left out of the gap.", "check_against_measurements": "This method missed its check: for six elements, differences between mean shifts were 0.32 V off, where 0.25 was allowed and predicting no change gives 0.44. That supports a large change's direction, and not its size. The other quantities are unchecked. No measured shift was compared for Ca. No measured shift was compared for Pr.", "limits": "There is no silicon channel, gate metal or fixed charge, and the layer was put at the interface by hand. The potentials have no explicit long-range electrostatics. PET-MAD's energies favour large dipoles more than r²SCAN's do, so it probably exaggerates differences between layers. The slab's free faces can set its gap. The melt's height is fixed by an assumed volume for each oxide, which the added thickness mostly repeats.", "note": "This is one small glass. Its step scatters from glass to glass by 0.6 to 1.2 V, depending on the layer, so only the mean of many is a prediction. A state's shares are as our DFT code divides it among the atoms, and another division would give other shares.", "caution": "Some of these results are doubtful; see the notes after them.", "zero_of_the_shifts": "The blank only adds HfO₂ to HfO₂, which should shift nothing, yet its vacuum step lies 0.26 ± 0.05 V from that of the stack with no layer, for an unknown cause. So the zero of these shifts is unsure by about that much, and those from the blank were mostly more negative than the measured ones.", "threshold_shift_of_all_cells_V": {"mean": -0.807, "standard_error": 0.086, "cells": 125, "mean_from_the_stack_with_no_layer": -0.549}, "r2SCAN": {"vacuum_step_hafnia_less_silica_eV": -0.496, "slab_gap_eV": 4.267, "highest_filled_state_shares": {"O": 0.96, "Si": 0.0, "Hf": 0.04, "Ca": 0.0, "Pr": 0.0}, "lowest_empty_state_shares": {"O": 0.4, "Si": 0.0, "Hf": 0.58, "Ca": 0.01, "Pr": 0.02}, "threshold_shift_V": -1.427, "largest_force_left_eV_per_angstrom": 0.104, "dopants": {"Ca": {"effective_coordination_number": 5.0, "oxygen_bond_angstrom": 2.351, "share_of_its_oxygens_on_Si": 0.45, "share_of_its_oxygens_on_Hf": 0.55}, "Pr": {"effective_coordination_number": 5.53, "oxygen_bond_angstrom": 2.412, "share_of_its_oxygens_on_Si": 0.6, "share_of_its_oxygens_on_Hf": 0.55}}, "Si_O_Si_bridges": 42, "oxygens_on_one_Si": 12, "O_O_bonds": 0}, "structure_from_the_learned_potentials": {"cell_angstrom": [10.5, 10.5, 29.0], "elements": "O O O O O Si O Si O O O O Si O Si O Si O Si O O O O Si O Si Si Si O Si O O O Si O Si Si O Si Si O O Si O O Si O Si O O O O O O O Si Si O O O O Si O O O O O O Si O O Si O O O O Hf O Hf Hf Hf Hf O O O O O O O Hf O O O O O O Hf O Hf Hf O O O O O O Hf O O O O Hf O Hf O O O Hf O Hf O O O O Hf O O O O O Hf Hf Hf O O Hf Hf O O Hf O Hf Hf Hf Ca O Pr Ca O O Ca O Pr O O O Ca Pr O Pr O O", "tags": "111010001010100110011111111010010001111111010010001100111010000001000010112111222221212221211121221211112122112121212222221122122212111112112112111111111111111111", "positions_angstrom": [[4.83, 1.078, 10.596], [2.811, 7.664, 9.853], [5.434, 4.08, 12.157], [7.817, 4.798, 8.008], [0.37, 1.893, 12.365], [1.522, 1.25, 6.257], [5.402, 3.393, 7.751], [4.64, 0.647, 6.388], [5.936, 8.954, 14.104], [2.52, 8.545, 5.437], [4.157, 4.388, 9.823], [1.077, 5.396, 6.738], [4.751, 10.5, 9.429], [9.558, 6.74, 7.969], [8.636, 4.002, 6.851], [9.457, 0.914, 9.194], [2.694, 7.167, 11.38], [3.071, 0.876, 6.143], [10.462, 2.067, 8.61], [3.712, 5.991, 11.852], [2.911, 3.372, 12.024], [7.355, 6.767, 9.492], [2.814, 8.394, 12.423], [10.305, 5.882, 11.486], [7.768, 0.611, 11.287], [9.786, 8.672, 12.501], [5.903, 8.512, 15.711], [1.106, 8.886, 6.154], [0.105, 4.474, 12.232], [4.436, 5.568, 5.756], [0.708, 10.421, 5.694], [0.43, 2.879, 9.951], [4.964, 9.688, 5.754], [10.241, 6.297, 6.549], [1.336, 2.779, 5.651], [7.077, 8.156, 13.247], [4.027, 4.394, 11.468], [8.158, 9.155, 9.562], [2.113, 9.127, 13.742], [8.827, 10.412, 10.324], [1.241, 6.514, 11.309], [9.532, 5.346, 10.159], [2.011, 4.146, 6.284], [10.024, 9.687, 11.242], [1.316, 8.785, 7.781], [4.153, 4.334, 8.235], [2.446, 0.211, 13.694], [5.995, 3.208, 6.226], [0.04, 7.7, 5.771], [4.352, 5.691, 7.376], [9.476, 7.117, 12.111], [0.499, 8.839, 13.518], [7.597, 3.036, 6.121], [9.241, 5.176, 5.882], [3.088, 10.166, 9.427], [10.2, 3.042, 11.44], [6.918, 8.242, 10.072], [9.753, 3.099, 7.592], [6.699, 8.062, 11.67], [5.626, 4.54, 5.362], [3.855, 8.33, 7.676], [4.02, 8.399, 6.046], [4.667, 7.1, 5.31], [5.421, 1.825, 5.622], [1.115, 1.322, 7.802], [5.591, 9.096, 9.596], [2.792, 3.655, 7.637], [5.012, 0.698, 7.972], [2.661, 8.774, 8.698], [3.067, 4.83, 5.242], [2.416, 8.502, 15.185], [8.626, 5.834, 8.937], [5.93, 5.895, 20.149], [7.07, 0.959, 17.378], [2.271, 1.988, 23.757], [9.605, 5.717, 16.085], [3.998, 6.833, 19.436], [4.308, 1.062, 18.049], [7.521, 8.385, 23.33], [2.269, 5.799, 22.235], [0.521, 8.386, 23.333], [0.521, 3.135, 23.332], [7.521, 6.912, 21.942], [5.529, 8.22, 19.189], [0.52, 9.637, 21.748], [7.462, 8.398, 16.207], [0.521, 1.664, 21.942], [5.772, 7.24, 23.756], [0.521, 4.387, 21.75], [7.727, 6.329, 16.026], [9.269, 9.679, 23.703], [3.617, 5.832, 17.83], [4.663, 3.473, 16.298], [2.882, 8.461, 19.181], [9.27, 1.988, 23.756], [9.726, 3.791, 19.448], [4.021, 8.385, 23.333], [7.52, 1.662, 21.942], [4.256, 2.135, 19.699], [5.77, 5.799, 22.234], [9.774, 0.617, 19.982], [0.896, 9.884, 17.704], [0.947, 4.842, 17.694], [7.479, 6.14, 18.136], [2.27, 7.238, 23.758], [2.271, 5.886, 20.185], [5.77, 0.55, 22.232], [9.27, 7.238, 23.758], [5.629, 0.634, 20.159], [2.541, 3.073, 19.034], [4.019, 4.385, 21.751], [1.151, 9.236, 19.517], [7.52, 9.636, 21.746], [9.838, 3.712, 16.894], [4.019, 9.635, 21.749], [8.95, 6.046, 20.186], [2.268, 9.68, 23.706], [2.27, 0.55, 22.233], [0.521, 6.913, 21.943], [9.271, 0.55, 22.231], [5.77, 1.989, 23.757], [5.77, 4.431, 23.708], [2.505, 5.007, 15.332], [9.845, 2.846, 15.104], [7.52, 3.134, 23.333], [4.021, 1.663, 21.943], [0.022, 1.985, 17.721], [4.02, 6.911, 21.946], [7.518, 4.386, 21.749], [2.268, 4.43, 23.709], [5.94, 10.167, 18.421], [9.271, 5.799, 22.233], [7.484, 4.424, 19.433], [2.103, 0.678, 20.109], [7.802, 9.247, 18.891], [0.535, 2.105, 19.6], [2.918, 4.013, 17.157], [9.27, 4.428, 23.706], [8.613, 3.001, 11.576], [7.375, 7.517, 19.654], [5.771, 9.68, 23.706], [0.404, 5.61, 19.513], [6.485, 2.686, 16.427], [4.021, 3.134, 23.334], [6.54, 2.56, 10.842], [2.181, 2.38, 16.108], [1.507, 3.188, 14.131], [2.638, 1.125, 11.536], [7.337, 6.734, 13.937], [5.802, 3.318, 19.267], [9.152, 0.109, 17.8], [5.422, 6.963, 15.822], [2.767, 0.138, 16.516], [5.022, 9.525, 16.599], [6.824, 1.93, 14.666], [7.971, 3.537, 17.611], [1.321, 6.805, 16.397], [8.55, 1.374, 13.515], [8.439, 9.14, 13.3], [4.958, 5.213, 14.493], [0.282, 7.476, 18.878], [6.888, 4.582, 15.521]]}, "structure_after_r2SCAN": {"cell_angstrom": [10.5, 10.5, 29.0], "elements": "O O O O O Si O Si O O O O Si O Si O Si O Si O O O O Si O Si Si Si O Si O O O Si O Si Si O Si Si O O Si O O Si O Si O O O O O O O Si Si O O O O Si O O O O O O Si O O Si O O O O Hf O Hf Hf Hf Hf O O O O O O O Hf O O O O O O Hf O Hf Hf O O O O O O Hf O O O O Hf O Hf O O O Hf O Hf O O O O Hf O O O O O Hf Hf Hf O O Hf Hf O O Hf O Hf Hf Hf Ca O Pr Ca O O Ca O Pr O O O Ca Pr O Pr O O", "tags": "111010001010100110011111111010010001111111010010001100111010000001000010112111222221212221211121221211112122112121212222221122122212111112112112111111111111111111", "positions_angstrom": [[4.9, 1.009, 10.647], [2.876, 7.643, 9.803], [5.514, 4.118, 12.128], [7.817, 4.798, 8.008], [0.573, 1.819, 12.313], [1.522, 1.25, 6.257], [5.402, 3.393, 7.751], [4.64, 0.647, 6.388], [6.079, 8.8, 13.962], [2.52, 8.545, 5.437], [4.116, 4.449, 9.807], [1.077, 5.396, 6.738], [4.792, 10.499, 9.424], [9.558, 6.74, 7.969], [8.636, 4.002, 6.851], [9.518, 0.889, 9.215], [2.718, 7.054, 11.278], [3.071, 0.876, 6.143], [10.462, 2.067, 8.61], [3.792, 5.986, 11.862], [3.029, 3.335, 11.985], [7.35, 6.786, 9.392], [2.651, 8.299, 12.297], [10.429, 5.772, 11.428], [7.966, 0.398, 11.407], [9.99, 8.644, 12.472], [6.229, 8.369, 15.557], [1.106, 8.886, 6.154], [0.158, 4.388, 12.229], [4.436, 5.568, 5.756], [0.708, 10.421, 5.694], [0.424, 2.898, 9.941], [4.964, 9.688, 5.754], [10.241, 6.297, 6.549], [1.336, 2.779, 5.651], [7.239, 8.063, 13.092], [4.108, 4.399, 11.43], [8.22, 9.162, 9.447], [2.244, 9.149, 13.646], [8.939, 10.324, 10.301], [1.392, 6.196, 11.006], [9.464, 5.343, 10.205], [2.011, 4.146, 6.284], [10.185, 9.538, 11.122], [1.316, 8.785, 7.781], [4.153, 4.334, 8.235], [2.731, 0.184, 13.576], [5.995, 3.208, 6.226], [0.04, 7.7, 5.771], [4.352, 5.691, 7.376], [9.872, 7.054, 12.223], [0.577, 9.118, 13.561], [7.597, 3.036, 6.121], [9.241, 5.176, 5.882], [3.118, 10.159, 9.428], [10.264, 2.946, 11.462], [6.972, 8.262, 9.954], [9.753, 3.099, 7.592], [6.828, 8.048, 11.545], [5.626, 4.54, 5.362], [3.855, 8.33, 7.676], [4.02, 8.399, 6.046], [4.667, 7.1, 5.31], [5.421, 1.825, 5.622], [1.115, 1.322, 7.802], [5.636, 9.102, 9.529], [2.792, 3.655, 7.637], [5.012, 0.698, 7.972], [2.661, 8.774, 8.698], [3.067, 4.83, 5.242], [2.676, 8.487, 15.028], [8.626, 5.834, 8.937], [6.416, 5.828, 19.851], [7.577, 0.826, 16.896], [2.773, 1.853, 23.46], [9.992, 5.535, 15.815], [4.466, 6.792, 19.156], [4.872, 1.08, 17.697], [8.023, 8.25, 23.033], [2.771, 5.664, 21.938], [1.022, 8.252, 23.035], [1.023, 3.0, 23.035], [8.023, 6.777, 21.645], [6.03, 8.162, 18.891], [1.022, 9.502, 21.45], [7.824, 8.307, 15.918], [1.023, 1.529, 21.645], [6.273, 7.105, 23.459], [1.023, 4.252, 21.452], [8.13, 6.213, 15.772], [9.77, 9.544, 23.406], [3.96, 5.819, 17.559], [5.099, 3.453, 16.079], [3.342, 8.396, 18.941], [9.771, 1.853, 23.459], [10.172, 3.698, 19.138], [4.523, 8.25, 23.036], [8.021, 1.528, 21.645], [4.724, 2.01, 19.434], [6.272, 5.664, 21.937], [10.356, 0.45, 19.668], [1.38, 9.806, 17.406], [1.371, 4.75, 17.448], [7.96, 6.062, 17.852], [2.772, 7.104, 23.461], [2.767, 5.783, 19.904], [6.271, 0.415, 21.934], [9.772, 7.103, 23.46], [6.122, 0.521, 19.844], [2.996, 2.981, 18.776], [4.52, 4.25, 21.454], [1.596, 9.187, 19.232], [8.022, 9.501, 21.449], [10.182, 3.629, 16.775], [4.52, 9.5, 21.452], [9.443, 5.969, 19.894], [2.77, 9.545, 23.409], [2.771, 0.415, 21.936], [1.022, 6.778, 21.646], [9.772, 0.416, 21.934], [6.272, 1.854, 23.46], [6.271, 4.296, 23.411], [2.922, 4.985, 15.1], [10.112, 2.627, 15.034], [8.022, 3.0, 23.035], [4.522, 1.528, 21.646], [0.533, 1.911, 17.489], [4.522, 6.777, 21.649], [8.02, 4.251, 21.452], [2.769, 4.295, 23.412], [6.454, 10.1, 18.093], [9.772, 5.664, 21.936], [7.898, 4.348, 19.18], [2.631, 0.585, 19.805], [8.305, 9.174, 18.574], [1.058, 2.034, 19.344], [3.331, 3.946, 16.916], [9.772, 4.294, 23.408], [8.721, 2.792, 11.75], [7.861, 7.454, 19.37], [6.273, 9.546, 23.408], [0.891, 5.532, 19.256], [6.881, 2.598, 16.045], [4.522, 3.0, 23.036], [6.535, 2.143, 11.812], [2.624, 2.35, 15.833], [1.708, 3.282, 14.008], [2.703, 1.101, 11.447], [7.515, 6.606, 13.7], [6.225, 3.247, 19.134], [9.663, 0.059, 17.495], [5.809, 6.832, 15.771], [3.214, 0.126, 16.248], [5.368, 9.411, 16.427], [7.031, 1.886, 14.186], [8.302, 3.389, 17.398], [1.883, 6.813, 16.357], [9.025, 1.087, 13.562], [8.598, 9.027, 13.22], [5.29, 5.172, 14.332], [0.808, 7.379, 18.576], [7.325, 4.461, 15.257]]}, "notes_on_the_results": {"known_limit": "Where our DFT code holds a lanthanide's 4f shell in the core, it uses pslibrary's PAW files with an added f projector. That projector was set by agreement with VASP, so a repeat in VASP isn't wholly independent. "}, "run_times": ["melt and quench of 2 cells with the learned potential PET-MAD, 64 runs (162 atoms): 2,072 to 5,404 s each on 4 vCPUs (AMD EPYC, Intel Xeon).", "r²SCAN relaxation in our DFT code, 126 runs (162 atoms): 146 to 1,388 s each on 16 vCPUs (AMD EPYC, Intel Xeon).", "HSE06 single point in our DFT code, 4 runs (162 atoms): 453 to 1,267 s each on 16 vCPUs (AMD EPYC, Intel Xeon)."]}